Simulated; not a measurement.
{"formula": "Pu3Br3Cl5", "space_group": "P-62m", "property": "band gap", "method": {"name": "HSE06, without phonons or spin–orbit coupling", "program": "dft", "known_error": "We have no test on such magnets, and in our tests on four magnetic dioxides of actinides HSE06 missed the measured gap by 0.3 eV on average."}, "notes": ["Whether the gap is direct is judged in the zone of the magnetic cell, which is twice as large as the crystal's primitive cell and folds its bands.", "Spin–orbit coupling, which is left out, splits the 5f bands of plutonium, and may change this gap markedly.", "HSE06 with spin–orbit coupling isn't set up here for magnets.", "The remaining notes are on the crystal's structure and ground state.", "A partly filled 5f shell has several states in r²SCAN, and a calculation can end in one that is up to 0.1 eV per atom above the lowest, with another gap and another ranking of the magnetic orders. In our tests, r²SCAN's volumes for metals with moments on plutonium ran from 6% too small to 10% too large. In our tests, r²SCAN put plutonium's dihalides, Pu₂Cl₅ and Pu₂Br₅ 50 to 150 meV per atom below mixtures of the metal and the trihalide. That is doubtful, since a study of the phase diagram of Pu and PuCl₃ found no lower chloride (Los Alamos report LADC-5728).", "The ground state's moments on plutonium are the spins alone, without the orbital moments that spin–orbit coupling brings. The real moments on plutonium, and their order, may be quite different, and in many such metals they vanish.", "r²SCAN puts the filled 5f levels of plutonium too high and the empty ones too low, so the real gap may be much wider than r²SCAN's, as it was by 1.5 to 2 eV in our tests of three dioxides.", "r²SCAN+rVV10 can choose the wrong magnetic order, or give one to a crystal that really has none."], "values": {"band_gap_eV": 0.16, "gap_type": "indirect", "least_direct_gap_eV": 0.19, "band_gap_with_spin_orbit_eV": null}, "structure": {"cell": {"a": 8.726, "c": 5.719}, "sites": [["Pu", "3f", 0.3617, 0, 0], ["Br", "3g", 0.3922, 0, 0.5], ["Cl", "2c", "1/3", "2/3", 0], ["Cl", "3f", 0.7375, 0, 0]], "relaxed_in": "r²SCAN+rVV10", "starting_structure": "a calculated one from the Alexandria database"}, "ground_state": {"method": "r²SCAN+rVV10", "program": "dft", "energy_above_hull_meV_per_atom": 93, "band_gap_eV": 0.05, "band_gap_with_spin_orbit_eV": 0.0, "magnetic_order": "antiferromagnetic"}, "run_times": {"this_property": ["HSE06 single point with band energies, 3 runs (22 atoms, 18 k-points, bands at 3 k-points, spin-polarised): 3.6 min to 7.0 h each on 32 vCPUs, summing to 7.3 h.", "PBEsol+U single point, 2 runs (22 atoms, 2×2×2 k-mesh, spin-polarised): 54 s to 2.8 min each on 4 vCPUs (Intel Xeon).", "PBEsol+U search for the lowest filling of the orbitals (22 atoms, 2×2×2 k-mesh, spin-polarised, light settings): 13 min on 16 vCPUs (Intel Xeon).", "HSE06 single point with band energies, with its SCF unconverged (22 atoms, 18 k-points, bands at 3 k-points, spin-polarised): 7.7 h on 32 vCPUs (Intel Xeon).", "Together these used 481 vCPU-hours."]}}